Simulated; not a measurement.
{"title": "Diffusion of Ir through MoP, by P vacancies", "series": ["Guests in MoP, on the P site", "Ir in conducting borides, oxides and phosphides, on a non-metal's site"], "method": "Plane-wave PAW DFT in our DFT code, in a neutral periodic cell of the ideal crystal, of fixed size, at 0 K, with no zero-point energy or spin–orbit coupling. The learned potential PET-OMat-S 1.0 proposed starting structures, and gives none of the values. r²SCAN relaxed them with quicker settings: a 2×2×2 k-mesh, a smearing of 0.2 eV, coarser grids, larger cores for a host's late metals, and plane waves that fade out around 390 eV. r²SCAN's energies are single points at those structures, on a 5×5×5 mesh (interpolated from a coarser one) with that cutoff at 570 eV and a search for lower electronic and magnetic states, and are extrapolated from a smearing of 0.1 eV to none. PBEsol, RPBE and optB86b-vdW gave single points on the coarse mesh, with spin only where r²SCAN has moments and with those structures stretched to each one's own lattice, and take r²SCAN's correction for the mesh.", "search": "The potential found 18 forms and tried 96 paths between them. r²SCAN then made 19 relaxations, screened the saddles that could matter by single points, and made 13 climbing-image elastic bands, from bent starts. No saddle's vibrations were calculated. The search allows one vacancy, within 5.8 Å of the guest, and at most one host atom on a wrong site, so it leaves out clusters of vacancies. This is diffusion through the perfect lattice, while in a real film grain boundaries are often much faster.", "definitions": "The migration barrier is the highest saddle of the lowest path found on which the guest can travel without end, over the defect's lowest form. The pair has to travel as a whole, so the vacancy must also get round the guest, or leave it and come back. A binding energy is positive where the two attract. The activation energies are the highest saddle over the lone guest on its site, with and without the cost of making the vacancy, and hold at low temperature while few guests are paired. But where a vacancy costs less than the binding energy, most guests on these sites are paired in equilibrium, so the one with equilibrium vacancies counts from the pair, and equals the migration barrier. Clusters aren't allowed for. A guest that prefers another sort of site has to pay that difference too. A removed host atom goes to a reservoir at either of two limits. Each is where the host meets that pure element (body-centred cubic Mo; black P) or, if that comes first, where the other element's vacancies cost nothing. Each method has its own limits, which are named as in r²SCAN. These are outer bounds, which ignore antisites, the host's other compounds and any that the guest would form. A relaxation volume is by how much the defect would swell the crystal at a fixed shape (which the bulk modulus also assumes), and directions are on the conventional cell's three axes.", "known_errors": "Against measurements, the main method's activation energies with equilibrium vacancies, taken at a pure element's chemical potential or midway between the two and not at these records' narrower limits, were 51% off on average (2.25 eV, and at worst 101% too high, for Mo in MoSi₂) for 10 cases in TiC, ZrC, NbC, NiAl, MoSi₂, TiSi₂, CoSi₂ and TiN, and 9 were too high. That misses our mark for the values. The other functionals erred alike. The cell's size and the search's limits explain a part. The rest, which wasn't tested, is probably that real samples are off stoichiometry, and diffuse by clusters of defects or along boundaries. So diffusion in a real film may be many decades faster. The barrier wasn't checked apart from the other terms. In tests, a final mesh 1.6 times as dense moved 9 barriers by 0.01 eV on average (0.4% of their size, and 0.03 eV at most), and 21 vacancies' formation energies by 0.03 eV on average (1.4% of their size, and 0.13 eV at most). Cells of twice the size moved 14 barriers by 0.09 eV on average (3.0% of their size, and 0.39 eV at most), and 12 vacancies' formation energies by 0.07 eV on average (2.3% of their size, and 0.29 eV at most). VASP in our DFT code's place moved 7 barriers by 0.01 eV on average (0.3% of their size, and 0.02 eV at most), and 4 vacancies' formation energies by 0.01 eV on average (0.3% of their size, and 0.02 eV at most). The search can miss a lower path or form. Of 53 routes that a test searched again, twice as hard and with other potentials, 4 ended with a saddle or a resting form over 0.1 eV lower, and 2 with one that much higher, by up to 23% of the barrier. Binding energies are less sure in proportion. The denser mesh moved 7 of them by 0.03 eV on average (9% of their size, and 0.06 eV at most), and the larger cells moved 10 by 0.04 eV (10%, and 0.14 eV at most).", "doubts": ["Some of these results are doubtful; see the notes after them."], "host": {"name": "MoP", "structure": "WC type", "space_group": "P-6m2 (187)", "r²SCAN lattice constants, Å": [3.236, 3.236, 3.181], "r²SCAN bulk modulus, GPa": 233, "supercell": "128 sites, at least 12.73 Å from their images", "formation energy, eV per atom": {"r²SCAN": -0.71, "PBEsol": -0.76, "RPBE": -0.63, "optB86b-vdW": -0.69}, "r²SCAN mean Bader charges, e": {"Mo": 0.81, "P": -0.81}, "r²SCAN chemical potentials, in eV from the pure elements'": {"Mo-rich": {"Mo": 0.0, "P": -1.41}, "P-rich": {"Mo": -1.41, "P": 0.0}}}, "values": {"migration barrier, eV": {"r²SCAN": 1.92, "PBEsol": 1.92, "RPBE": 1.79, "optB86b-vdW": 1.9}, "vacancy's formation energy, eV": {"against pure P": {"r²SCAN": 3.21, "PBEsol": 3.21, "RPBE": 2.8, "optB86b-vdW": 3.13}, "Mo-rich": {"r²SCAN": 1.79, "PBEsol": 1.69, "RPBE": 1.54, "optB86b-vdW": 1.76}, "P-rich": {"r²SCAN": 3.21, "PBEsol": 3.21, "RPBE": 2.8, "optB86b-vdW": 3.13}}, "activation energy with equilibrium vacancies, eV": {"Mo-rich": {"r²SCAN": 3.21, "PBEsol": 3.1, "RPBE": 2.85, "optB86b-vdW": 3.17}, "P-rich": {"r²SCAN": 4.63, "PBEsol": 4.63, "RPBE": 4.11, "optB86b-vdW": 4.54}}, "binding energy of the lowest pair, eV": {"r²SCAN": 0.5, "PBEsol": 0.51, "RPBE": 0.48, "optB86b-vdW": 0.49}, "activation energy at a fixed concentration of vacancies, eV": {"r²SCAN": 1.42, "PBEsol": 1.41, "RPBE": 1.31, "optB86b-vdW": 1.41}, "r²SCAN binding energy of a pair 5.6 Å apart, partly with the quicker settings, eV": 0.14, "the path's highest hop that moves the guest": {"in which": "the guest moves 2.87 Å", "its top over the lowest pair, eV": {"r²SCAN": 1.21, "PBEsol": 1.32, "RPBE": 1.17, "optB86b-vdW": 1.29}}, "directions": "That barrier is for travel within the (0 0 1) plane or any equivalent. A vacancy that goes further than 5.8 Å from the guest wasn't tried, and might open more directions at that barrier.", "migration barrier in all three dimensions (an upper bound), eV": {"r²SCAN": 3.33, "PBEsol": 3.68, "RPBE": 3.28, "optB86b-vdW": 3.57}, "agreement": "r²SCAN, PBEsol, RPBE and optB86b-vdW put the migration barrier from 1.79 to 1.92 eV, a spread of 7% of r²SCAN's value."}, "rates": {"about": "Each is log₁₀ of a rate in s⁻¹, as ν exp(−E/kT) with that functional's energy. ν is 9.7 THz, the frequency in a sine-shaped well of the limiting hop's r²SCAN height, length and mass. That leaves out the entropy and the number of equivalent hops, which can add two or more decades, and an error of 0.1 eV is 0.75 decades at 400 °C.", "one pair's passages over the highest saddle": {"100 °C": {"r²SCAN": -13.0, "PBEsol": -13.0, "RPBE": -11.1, "optB86b-vdW": -12.7}, "400 °C": {"r²SCAN": -1.4, "PBEsol": -1.4, "RPBE": -0.4, "optB86b-vdW": -1.2}, "800 °C": {"r²SCAN": 4.0, "PBEsol": 4.0, "RPBE": 4.6, "optB86b-vdW": 4.1}}}, "the lowest form, in r²SCAN": {"form": "The guest lies off the sites, 1.13 Å from the nearest. Empty or shared sites: P (1.1 Å from the guest), Mo (1.4 Å from the guest), P (3.7 Å from the guest). An atom of Mo (2.5 Å from the guest) lies off the sites, 2.51 Å from an atom of P.", "guest's nearest atoms' distances, Å": {"P": [2.39, 2.63, 2.64], "Mo": [2.55, 2.57, 2.58, 2.8]}, "guest's Bader charge, e": -0.67, "guest's Bader volume, Å³": 18.9, "guest's moment, μB": 0.0, "relaxation volume, Å³": -2.6, "atoms around the guest (x y z from it, Å)": "P 0.94 2.10 -0.64; Mo 1.80 -0.35 1.77; Mo 1.01 0.33 -2.34; Mo -2.36 0.29 0.99; P 2.47 -0.68 -0.62; P -0.64 -0.63 2.48; Mo -0.60 -2.54 1.01; Mo -2.25 0.30 -2.23; P -2.29 2.13 -0.65; Mo -0.67 3.02 0.94; Mo -0.61 -2.45 -2.20; P 1.00 2.09 2.57"}, "the highest saddle, in r²SCAN": {"on a hop in which": "an atom of P moves 1.71 Å", "that atom's nearest atoms' distances, Å": {"Mo": [2.28, 2.28, 2.37, 2.37], "P": [2.47]}, "guest's nearest atoms' distances, Å": {"Mo": [2.51, 2.51, 2.58, 2.58, 2.59, 2.59], "P": [3.16, 3.16, 3.2, 3.22, 3.24]}, "guest's Bader charge, e": -0.89, "guest's Bader volume, Å³": 19.3, "guest's moment, μB": 0.0, "relaxation volume, Å³": 3.4, "atoms around the guest (x y z from it, Å)": "Mo 1.60 0.88 -1.72; Mo 1.60 0.88 1.72; Mo -0.07 -1.99 1.64; Mo -0.07 -1.99 -1.64; Mo -1.79 0.94 -1.62; Mo -1.79 0.94 1.62; P -0.13 -0.05 -3.16; P -0.13 -0.05 3.16; P 1.56 -2.80 0.00; P -1.65 2.76 0.00; P 2.47 2.10 0.00; P -1.70 -2.85 0.00; P -3.35 -0.04 0.00"}, "path": {"about": "Energies here are r²SCAN's with the quicker settings, over form A, which is the lowest with the final ones. These hops can be repeated without end, and each round advances the guest by 2.8 Å along [1 -1 0] on average.", "forms": {"A": {"energy, eV": 0.0, "form": "The guest lies off the sites, 1.13 Å from the nearest. Empty or shared sites: P (1.1 Å from the guest), Mo (1.4 Å from the guest), P (3.7 Å from the guest). An atom of Mo (2.5 Å from the guest) lies off the sites, 2.51 Å from an atom of P."}, "B": {"energy, eV": 0.13, "form": "The guest is on a site of P, 0.18 Å from its centre. Empty site: P (3.1 Å from the guest)."}, "C": {"energy, eV": 1.62, "form": "The guest is on a site of P, 0.13 Å from its centre. Empty or shared sites: P (3.1 Å from the guest), P (3.1 Å from the guest). An atom of P (3.4 Å from the guest) lies off the sites, 2.3 Å from an atom of Mo."}, "D": {"energy, eV": 1.2, "form": "The guest is on a site of P, 0.21 Å from its centre. Empty or shared sites: P (3.4 Å from the guest), P (3.4 Å from the guest). An atom of P lies off the sites, 2.26 Å from the guest."}}, "hops": [{"from": "B", "to": "C", "in which": "an atom of P moves 1.71 Å", "top, eV": 1.88}, {"from": "C", "to": "B", "in which": "an atom of P moves 1.71 Å", "top, eV": 1.88}, {"from": "B", "to": "D", "in which": "an atom of P moves 1.71 Å", "top, eV": 1.36}, {"from": "D", "to": "B", "in which": "an atom of P moves 1.71 Å", "top, eV": 1.36}, {"from": "B", "to": "B", "in which": "the guest moves 2.87 Å", "top, eV": 1.14}]}, "notes_on_the_results": {"doubts": ["A host atom's hop limits the path, and atoms can take wrong sites well under its top. Cycles with two host atoms on wrong sites weren't tried, so the barrier is an upper bound.", "The host's atoms are arranged otherwise in the lowest pair than round the lone vacancy. The other methods take r²SCAN's choice for each, which may itself make their binding energies differ."]}, "run_times": ["r²SCAN relaxation of the perfect supercell, in our DFT code (128 atoms): 72 s on 16 vCPUs (AMD EPYC).", "r²SCAN single points at the full cutoff, on the fine mesh with a search for lower electronic states, and on the coarse mesh, in our DFT code, 9 runs (127 to 128 atoms): 41 to 65 s each on one H100.", "single points in PBEsol, RPBE, optB86b-vdW, in our DFT code, 4 runs (127 to 128 atoms): 12 to 39 s each on one H100.", "relaxations of a reference crystal or molecule in each functional, in our DFT code, 8 runs (1 to 8 atoms): 8 to 364 s each on 8 vCPUs (AMD EPYC, AMD EPYC 9755, Intel Xeon, Intel Xeon Platinum 8488C).", "a search for forms and paths with the learned potential PET-OMat-S 1.0, which only proposes structures (127 atoms): 626 s on 8 vCPUs (Intel Xeon).", "a stretch of the search for the lowest path, which is many r²SCAN relaxations and elastic bands, in our DFT code (127 atoms): 312 s on one H100.", "a search for single sites' forms with the learned potential PET-OMat-S 1.0, which only proposes structures, 2 runs (127 to 128 atoms): 71 to 295 s each on 4 vCPUs (AMD EPYC).", "r²SCAN relaxations of one site, in our DFT code, 2 runs (127 to 128 atoms): 143 to 294 s each on 8 vCPUs (AMD EPYC, AMD EPYC 9755)."]}